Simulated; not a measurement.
{"material": "amorphous Si₉₄Y₆ oxynitride with 78% N", "family": "silicate glasses and oxynitrides", "design": {"base": "Si", "second": "Y", "second_percent": 6, "third": null, "third_percent": 0, "fourth": null, "fourth_percent": 0, "nitrogen": 78}, "nominal_atomic_percent": {"N": 45.73, "O": 12.9, "Si": 38.89, "Y": 2.48}, "method": "One cell of this glass, which learned potentials quenched from the melt and DFT then relaxed. One cell's values scatter about the glass's. Springs kept the hot anions from pairing. So fast a quench leaves more disorder than a real glass has, and the composition may really crystallise or unmix. VASP then calculated the cells in r²SCAN+rVV10 at one k-point, without spin. A cell counts as relaxed if no force is over 0.15 eV/Å. A learned potential proposes how the ions follow a strain or a field, and directions in which it slides are pinned. That can leave one cell's modulus a fifth too high. The moduli are Voigt's averages, an upper bound. Neighbours are counted within 1.32 times the cation's usual distance to its three nearest anions, and their means are over the cations. The mean bond length averages each kind of bond's median. The formation energy is from the elements' crystals and molecules, whose runs had their own cutoff and k-meshes, with no correction. The electrons' responses are plain r²SCAN's. The spectrum is of independent electrons on a finer mesh, with the empty bands raised by HSE06's shift. Tauc's line is fitted where α is 30,000 to 200,000 per cm, and no gap is given where it ends well below the cells' lowest transitions. The index is at 633 nm, from ε∞ in a finite field, with that spectrum's dispersion.", "check_against_measurements": {"summary": "Against measurements on dense films and bulk glasses of oxides and oxynitrides, this method's mean error, and its root-mean-square error in a change, were: density 1% low and 5% (45 cases); Young's modulus 18% low and 21% (29 cases); index 1% high and 3% (34 cases); dielectric constant κ 3% low and 37% (76 cases); Tauc gap 13% low and 23% (31 cases, and 1 with no value). Over amorphous materials of all sorts, they were 1% high and 2% for 50 bond lengths, and 1% high and 13% for 53 coordination numbers. No formation energy or thermal conductivity was compared.", "properties": {"density": {"bar": "met", "least_change_taken_as_resolved": "12%"}, "Young's modulus": {"bar": "missed, with an error in a change of 21% (23% among films), against a bar of 11% and 64% for predicting no change", "least_change_taken_as_resolved": "26%"}, "refractive index": {"bar": "missed, with an error in a change of 4.1% among films, against a bar of 3.5% and 19% for predicting no change", "least_change_taken_as_resolved": "7%"}, "dielectric constant κ": {"bar": "missed, with an error in a change of 37% (45% among films), against a bar of 15% and 90% for predicting no change", "least_change_taken_as_resolved": "45%"}, "Tauc gap": {"bar": "missed, with an error in a change of 23%, against a bar of 9% and 39% for predicting no change", "least_change_taken_as_resolved": "26%"}, "mean bond length": {"bar": "missed, with an error in a change of 2.7% among films, against a bar of 2% and 22% for predicting no change", "least_change_taken_as_resolved": "4%"}, "mean coordination number": {"bar": "missed, with an error in a change of 13% (15% among films), against a bar of 10% and 69% for predicting no change", "least_change_taken_as_resolved": "17%"}}}, "atoms_in_the_cell": {"N": 48, "O": 13, "Si": 41, "Y": 2}, "density_g_per_cm3": 2.942, "youngs_modulus_gpa": 187.88, "mean_coordination": 4.0, "mean_bond_length_angstrom": 1.754, "formation_energy_ev_per_atom": -1.407, "static_dielectric_constant": 7.575, "refractive_index": 1.931, "tauc_gap_ev": 4.215, "bulk_modulus_gpa": 131.145, "shear_modulus_gpa": 74.483, "electronic_dielectric_constant": 3.621, "hse06_gap_between_levels_at_gamma_ev": 3.139, "failures": [], "structure_from_the_learned_potential": {"cubic_cell_side_angstrom": 10.771, "positions_angstrom": {"N": [[4.349, 3.423, 9.693], [3.378, 10.594, 8.87], [8.961, 3.697, 1.914], [7.245, 0.641, 5.431], [0.71, 1.373, 1.935], [6.205, 0.324, 3.136], [5.328, 8.404, 9.666], [9.603, 9.645, 2.049], [1.525, 7.409, 5.648], [1.683, 0.745, 4.49], [9.974, 1.224, 0.042], [8.562, 7.515, 3.419], [7.274, 7.965, 1.065], [4.706, 4.591, 4.386], [0.455, 3.906, 0.464], [8.901, 4.368, 9.845], [2.726, 5.96, 3.009], [7.74, 10.565, 0.05], [6.81, 3.066, 3.489], [6.507, 7.248, 7.207], [5.482, 4.674, 7.076], [2.766, 5.093, 6.575], [2.636, 8.878, 3.505], [9.954, 1.13, 5.712], [2.755, 7.802, 8.246], [4.518, 1.192, 0.507], [6.999, 5.861, 5.048], [2.156, 10.026, 0.442], [1.766, 4.196, 8.836], [10.451, 9.336, 4.938], [0.315, 3.862, 6.371], [6.889, 5.358, 2.405], [8.263, 5.056, 7.552], [8.68, 10.428, 8.098], [4.173, 6.953, 5.853], [2.558, 2.172, 7.537], [6.31, 8.677, 4.928], [6.736, 2.927, 8.688], [1.334, 10.234, 6.765], [4.74, 9.353, 1.457], [3.388, 0.324, 2.61], [8.917, 2.318, 7.436], [8.163, 7.462, 9.105], [8.927, 1.365, 3.045], [6.402, 5.677, 9.479], [9.783, 9.215, 10.111], [6.446, 2.897, 0.687], [2.094, 1.895, 10.295]], "O": [[2.706, 3.02, 3.488], [4.866, 9.258, 7.203], [0.4, 7.471, 3.16], [4.16, 3.993, 1.74], [8.918, 3.424, 4.852], [9.218, 6.105, 1.053], [0.29, 3.096, 3.703], [2.672, 5.479, 0.192], [4.364, 10.539, 5.096], [10.405, 8.225, 7.591], [0.387, 6.316, 9.984], [4.782, 6.748, 1.116], [2.428, 7.808, 1.158]], "Si": [[6.421, 7.309, 8.908], [5.649, 4.208, 8.782], [9.497, 2.993, 3.373], [8.179, 5.744, 9.151], [4.32, 5.196, 5.942], [2.711, 6.85, 6.783], [1.459, 2.015, 3.338], [1.894, 7.355, 3.866], [8.268, 3.499, 8.399], [7.248, 3.669, 1.895], [1.689, 3.891, 7.154], [5.361, 8.035, 6.264], [0.641, 2.172, 0.406], [9.995, 8.58, 3.396], [3.031, 10.469, 4.098], [7.361, 1.441, 3.783], [2.806, 2.92, 9.136], [9.163, 8.725, 8.557], [8.488, 9.194, 0.712], [9.151, 0.083, 9.848], [6.354, 4.669, 3.919], [0.408, 0.115, 5.369], [5.982, 10.413, 4.719], [1.299, 5.031, 10.207], [9.909, 0.625, 1.823], [3.208, 6.409, 1.387], [8.554, 0.786, 6.691], [4.926, 0.208, 1.97], [7.955, 6.619, 1.946], [5.541, 8.127, 0.654], [4.785, 3.005, 0.591], [0.561, 8.64, 6.289], [4.009, 8.932, 8.571], [3.01, 0.483, 10.549], [9.887, 2.85, 6.093], [6.894, 5.616, 6.753], [2.97, 9.376, 1.801], [7.333, 7.424, 4.511], [2.404, 0.5, 7.604], [3.488, 4.388, 3.206], [9.636, 4.531, 0.608]], "Y": [[6.3, 1.149, 9.832], [1.22, 8.277, 10.036]]}}, "structure_relaxed_by_dft": {"cubic_cell_side_angstrom": 10.764, "positions_angstrom": {"N": [[4.355, 3.407, 9.682], [3.361, 10.579, 8.861], [8.96, 3.693, 1.906], [7.229, 0.655, 5.439], [0.708, 1.376, 1.926], [6.19, 0.336, 3.142], [5.306, 8.382, 9.67], [9.589, 9.641, 2.04], [1.526, 7.391, 5.638], [1.673, 0.732, 4.497], [9.97, 1.233, 0.027], [8.554, 7.512, 3.404], [7.269, 7.967, 1.055], [4.709, 4.582, 4.388], [0.471, 3.913, 0.465], [8.922, 4.37, 9.837], [2.716, 5.941, 3.01], [7.72, 10.577, 0.033], [6.811, 3.073, 3.481], [6.515, 7.252, 7.202], [5.497, 4.679, 7.085], [2.776, 5.083, 6.576], [2.632, 8.867, 3.505], [9.939, 1.126, 5.702], [2.744, 7.8, 8.229], [4.504, 1.187, 0.513], [6.993, 5.862, 5.039], [2.145, 10.015, 0.453], [1.761, 4.192, 8.825], [10.434, 9.316, 4.928], [0.333, 3.867, 6.339], [6.887, 5.357, 2.397], [8.271, 5.058, 7.558], [8.68, 10.422, 8.087], [4.181, 6.946, 5.856], [2.559, 2.176, 7.523], [6.304, 8.685, 4.929], [6.759, 2.933, 8.692], [1.314, 10.209, 6.761], [4.741, 9.345, 1.469], [3.382, 0.327, 2.623], [8.942, 2.316, 7.44], [8.153, 7.462, 9.103], [8.909, 1.365, 3.036], [6.41, 5.676, 9.487], [9.771, 9.218, 10.097], [6.432, 2.897, 0.685], [2.086, 1.89, 10.277]], "O": [[2.705, 3.007, 3.527], [4.861, 9.254, 7.212], [0.398, 7.464, 3.138], [4.132, 3.972, 1.743], [8.908, 3.409, 4.855], [9.217, 6.107, 1.051], [0.286, 3.079, 3.697], [2.69, 5.473, 0.179], [4.354, 10.541, 5.105], [10.367, 8.201, 7.56], [0.398, 6.327, 9.978], [4.791, 6.738, 1.148], [2.444, 7.798, 1.158]], "Si": [[6.416, 7.306, 8.909], [5.661, 4.209, 8.788], [9.484, 2.993, 3.366], [8.188, 5.747, 9.159], [4.331, 5.19, 5.948], [2.714, 6.841, 6.773], [1.46, 1.999, 3.342], [1.885, 7.342, 3.863], [8.294, 3.504, 8.393], [7.245, 3.676, 1.883], [1.698, 3.876, 7.139], [5.365, 8.04, 6.262], [0.642, 2.178, 0.4], [9.981, 8.571, 3.385], [3.021, 10.458, 4.103], [7.35, 1.448, 3.782], [2.803, 2.918, 9.125], [9.152, 8.722, 8.549], [8.469, 9.205, 0.709], [9.142, 0.095, 9.832], [6.353, 4.676, 3.913], [0.387, 0.102, 5.361], [5.971, 10.412, 4.723], [1.307, 5.034, 10.195], [9.896, 0.629, 1.821], [3.213, 6.391, 1.39], [8.547, 0.794, 6.692], [4.916, 0.21, 1.974], [7.95, 6.623, 1.943], [5.54, 8.117, 0.669], [4.771, 2.992, 0.593], [0.553, 8.616, 6.273], [3.997, 8.921, 8.574], [2.997, 0.474, 10.536], [9.896, 2.847, 6.084], [6.911, 5.62, 6.741], [2.968, 9.358, 1.806], [7.337, 7.43, 4.508], [2.403, 0.493, 7.576], [3.482, 4.372, 3.221], [9.645, 4.534, 0.614]], "Y": [[6.275, 1.159, 9.808], [1.215, 8.288, 10.032]]}}, "run_times": ["melt and quench on the learned potential PET-MAD-S 1.6 (with VASP's single points, to correct its pressure), 6 runs (97 to 104 atoms): 3,525 to 8,455 s each on 4 vCPUs (AMD EPYC, Intel Xeon).", "r²SCAN+rVV10 relaxation in VASP, 6 runs (97 to 104 atoms): 197 to 677 s each on 16 vCPUs (AMD EPYC, Intel Xeon).", "r²SCAN response to a field in VASP, 4 runs (97 to 104 atoms): 848 to 1,263 s each on 16 vCPUs (AMD EPYC, Intel Xeon).", "r²SCAN+rVV10 force constants in VASP, 4 runs (97 to 104 atoms): 382 to 638 s each on 16 vCPUs (AMD EPYC, Intel Xeon).", "r²SCAN+rVV10 elastic constants in VASP, 6 runs (97 to 104 atoms): 753 to 844 s each on 16 vCPUs (AMD EPYC, Intel Xeon).", "HSE06 levels in VASP, 4 runs (97 to 104 atoms): 125 to 232 s each on 16 vCPUs (AMD EPYC, Intel Xeon).", "r²SCAN optical spectrum in VASP, 4 runs (97 to 104 atoms): 355 to 793 s each on 16 vCPUs (AMD EPYC, Intel Xeon)."]}